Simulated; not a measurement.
{"formula": "Pb2CuNpS5", "space_group": "Cmc2_1", "property": "relaxed structure and formation energy", "method": {"name": "r²SCAN", "program": "dft", "known_error": "On compounds of Pa to Cm in our tests, with or without rVV10, it missed over 50 measured formation enthalpies by 0.07 to 0.08 eV per atom and 147 volumes by 2.2% on average."}, "notes": ["A learned potential took the relaxation's first steps, and DFT finished it. No distortion of lower symmetry was looked for, except any that an order of spins or orbitals brings, so the crystal may be unstable against one.", "The values with spin–orbit coupling rest on a further run, with no atom moved and the spins started along c. All the others leave it out. With Pa to Cm we haven't tested the coupling's effect on the formation energy against measurement, and it can differ much between functionals and between programs.", "The hull is built from a list of measured and predicted phases of these elements, in the same method. Most of those were relaxed by a learned potential and then loosely by DFT, which in a few left the potential's cell as it was.", "In our tests the cohesive energies of 22 transition metals missed by 0.4 eV per atom on average, and a compound carries its elements' errors in proportion.", "In our tests the cohesive energies of Th to Cm missed by up to 1 eV per atom.", "Without spin–orbit coupling, which lowers free atoms of Tl, Pb, Bi and Po, the cohesive energy is too high.", "A label such as Pb1 counts that element's sites, in the structure's order.", "The formation energy is relative to fcc Pb, fcc Cu, α-Np and orthorhombic S₈.", "Our list of phases has no other structure of this formula, so none was compared.", "A partly filled 5f shell has several states in r²SCAN, and a calculation can end in one that is up to 0.1 eV per atom above the lowest, with another gap and another ranking of the magnetic orders.", "The moments on neptunium are the spins alone, without the orbital moment, which opposes the spin and is usually as large or larger. The real moments on neptunium, and their order, may be quite different, or they may vanish.", "Neptunium has no stable isotope, so this crystal is radioactive.", "r²SCAN can choose the wrong magnetic order, or give one to a crystal that really has none."], "caution": "Some of these results are doubtful; see the notes after them.", "structure": {"cell": {"a": 3.959, "b": 16.921, "c": 12.682}, "sites": [["Pb", "4a", 0, 0.0857, 0], ["Pb", "4a", 0, 0.1251, 0.3397], ["Cu", "4a", 0, 0.4345, 0.2382], ["Np", "4a", 0, 0.2007, 0.6424], ["S", "4a", 0, 0.0477, 0.6443], ["S", "4a", 0, 0.2903, 1.0021], ["S", "4a", 0, 0.3037, 0.2833], ["S", "4a", 0, 0.3543, 0.6646], ["S", "4a", 0, 0.4963, 0.8913]], "relaxed_in": "r²SCAN", "before_relaxation": {"source": "a calculated one from the Alexandria database", "space_group": "Cmc2_1", "cell": {"a": 3.963, "b": 17.061, "c": 12.715}, "sites": [["Pb", "4a", 0, 0.0892, 0], ["Pb", "4a", 0, 0.1195, 0.3408], ["Cu", "4a", 0, 0.431, 0.2275], ["Np", "4a", 0, 0.2042, 0.6365], ["S", "4a", 0, 0.0537, 0.6313], ["S", "4a", 0, 0.2841, 0.9983], ["S", "4a", 0, 0.3003, 0.2731], ["S", "4a", 0, 0.3573, 0.6602], ["S", "4a", 0, 0.4995, 0.8818]]}}, "values": {"formation_energy_eV_per_atom": -0.944, "energy_above_hull_meV_per_atom": 49, "cohesive_energy_eV_per_atom": 4.13, "band_gap_eV": 0.28, "gap_is_direct": false, "least_direct_gap_eV": 0.42, "density_g_per_cm3": 6.84, "volume_Å3_per_atom": 23.6, "magnetic_order": "ferromagnetic", "kind_of_order_is_decided_in_this_method": false, "net_moment_μB_per_formula_unit": 2.0, "formation_energy_with_spin_orbit_eV_per_atom": -0.893, "band_gap_with_spin_orbit_eV": 0.24, "dimensions_of_bonding": 3, "is_polar": true, "nearest_neighbours_Å": {"Cu–S": 2.27, "Np–S": 2.59, "Pb–S": 2.85}, "neighbours": {"Pb1": "5 S (2 at 2.85, 1 at 2.91 and 2 at 3.05 Å) [1 more S at 3.46 Å]", "Pb2": "7 S at 2.93 to 3.19 Å [1 more S at 3.83 Å]", "Cu": "4 S (1 at 2.27, 1 at 2.29 and 2 at 2.33 Å) and 2 Np at 3.26 Å [CuS₄ tetrahedron, angles 105 to 116°]", "Np": "6 S (1 at 2.59, 1 at 2.61 and 4 at 2.67 Å) and 2 Cu at 3.26 Å [NpS₆ octahedron, angles 84 to 96°]", "S1": "2 Cu at 2.33 Å (116° apart), 1 Np at 2.59 Å and 1 Pb at 2.91 Å", "S2": "2 Np at 2.67 Å (96° apart) and 2 Pb at 3.19 Å", "S3": "1 Cu at 2.29 Å, 2 Np at 2.67 Å and 1 Pb at 3.11 Å", "S4": "1 Np at 2.61 Å and 4 Pb (2 at 2.99 and 2 at 3.05 Å)", "S5": "1 Cu at 2.27 Å and 4 Pb (2 at 2.85 and 2 at 2.93 Å)"}, "shortest_distances_of_other_pairs_Å": {"Pb–Cu": 3.88, "Pb–Pb": 3.96, "Cu–Cu": 3.96, "Np–Np": 3.96}, "lowest_mixture_of_other_formulas": [{"formula": "PbS", "space_group": "Fm-3m", "share_of_atoms": 0.444, "formation_energy_eV_per_atom": -0.666, "structure_is_from": "the Materials Project"}, {"formula": "Cu2Np3S7", "space_group": "P6_3", "share_of_atoms": 0.333, "formation_energy_eV_per_atom": -1.512, "structure_is_by_analogy": true}, {"formula": "NpS3", "space_group": "P2_1/m", "share_of_atoms": 0.111, "formation_energy_eV_per_atom": -1.451, "structure_is_by_analogy": true}, {"formula": "CuS", "space_group": "R-3m", "share_of_atoms": 0.111, "formation_energy_eV_per_atom": -0.293, "structure_is_from": "our own calculations"}], "energy_above_that_mixture_meV_per_atom": 49}, "notes_on_the_results": {"notes": ["Through its 5 S, Pb1 shares edges with 4 Pb, and corners with 4 Pb (Pb–S–Pb 154 to 162°), 4 Cu and 3 Np. Through its 7 S, Pb2 shares faces with 2 Pb, edges with 2 Pb and 3 Np, and corners with 4 Pb, 3 Cu and 2 Np. Through its 4 S, Cu shares edges with 2 Np, and corners with 7 Pb and 2 Cu (Cu–S–Cu 116°). Through its 6 S, Np shares edges with 3 Pb, 2 Cu and 2 Np, and corners with 5 Pb.", "The CuS in the mixture lies 8 meV per atom below a measured form, which is in space group P6_3/mmc (COD 9009723).", "The magnetic order is undecided, since the lowest states are too close to rank with confidence.", "The magnetic order is in doubt, since the runs that ranked the orders may have filled the orbitals differently.", "The band gap is indirect, from the zone-boundary point k = (0, 1, 0) to the zone-boundary point k = (0.5, 0.5, 0). Both edges of the gap belong to the majority spin. The least direct gap within one spin lies at the zone-boundary point k = (0, 1, 0). r²SCAN puts the filled 5f levels of neptunium too high and the empty ones too low, so the real gap may be much wider than r²SCAN's. Here k is in the reciprocal axes of the conventional cell.", "Spin–orbit coupling changes the gap by at most a third, and on average narrows the direct gaps by under a third of the least one, so the bands are taken not to be inverted by it."]}, "run_times": {"relaxation_and_ground_state": ["The learned potential PET-OMat, first guess at the structure, which DFT may not use (18 atoms): 7 s on 4 vCPUs (AMD EPYC).", "r²SCAN single point, 2 runs (18 atoms): 2.0 min (81 k-points, light settings) and 4.1 min (24 k-points, spin-polarised) on 4 vCPUs (Intel Xeon).", "r²SCAN single point, 11 runs (spin-polarised): from 97 s (18 atoms, 81 k-points, light settings) to 39 min (36 atoms, 80 k-points) on 16 vCPUs, summing to 84 min.", "r²SCAN single point, 2 runs (36 atoms, spin-polarised): 18 min (60 k-points) and 44 min (108 k-points) on 32 vCPUs (Intel Xeon).", "r²SCAN relaxation, 10 runs (spin-polarised): from 3.8 min (18 atoms, 81 k-points, 4 steps) to 1.9 h (36 atoms, 24 k-points, 7 steps) on 16 vCPUs (Intel Xeon), summing to 4.0 h.", "r²SCAN relaxation, 4 runs (36 atoms, spin-polarised): from 15 min (60 k-points, 2 steps) to 55 min (60 k-points, 6 steps) on 32 vCPUs (Intel Xeon), summing to 2.4 h.", "r²SCAN single point with band energies, 3 runs (18 atoms, spin-polarised): from 3.4 min (240 k-points, bands at 18 k-points) to 7.5 min (240 k-points, bands at 85 k-points) on 16 vCPUs, summing to 16 min.", "r²SCAN+SOC single point with band energies, 2 runs (18 atoms, 40 k-points): 11 min (bands at 14 k-points) and 40 min (with a search for the band edges over many further k-points) on 16 vCPUs (Intel Xeon).", "Together these used 214 vCPU-hours."]}}